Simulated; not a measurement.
{"material": "amorphous In₅₀Si₃₀W₂₀ oxide", "nominal_atomic_percent": {"In": 16.95, "O": 66.1, "Si": 10.17, "W": 6.78}, "how_its_cells_were_made": "The learned potential PET-MAD-S 1.6 cooled 6 melts of about 100 atoms (starting temperature 3500 to 4000 K) at 77 to 89 K/ps, with its pressure corrected to DFT's, to 45% of their starting temperature, and then to 300 K in a few ps. VASP, in r²SCAN+rVV10 without spin, then relaxed each glass's atoms and volume at 0 K. Springs kept the hot anions from pairing. So fast a quench leaves more disorder than a real glass has, and the composition may really crystallise or unmix.", "cell": "Number 5 of 5. One cell's values scatter about the glass's.", "atoms_in_the_cell": {"In": 18, "O": 68, "Si": 10, "W": 7}, "structure": {"method": "A learned potential's quench, last relaxed in r²SCAN+rVV10 by our DFT code.", "cubic_cell_side_angstrom": 11.097, "positions_angstrom": {"In": [[0.94, 2.9, 10.16], [7.36, 2.95, 2.79], [4.0, 0.97, 3.17], [4.17, 5.69, 4.11], [4.37, 9.05, 4.12], [2.9, 0.82, 6.5], [10.91, 3.54, 1.99], [9.93, 9.27, 9.65], [9.51, 5.66, 3.88], [8.74, 2.98, 9.99], [1.35, 6.83, 3.02], [6.37, 0.21, 5.68], [6.36, 8.65, 7.48], [3.08, 7.57, 6.61], [3.94, 2.81, 9.59], [0.56, 4.42, 7.66], [9.47, 8.86, 1.87], [6.57, 6.02, 9.56]], "O": [[5.52, 7.86, 9.29], [9.42, 7.8, 5.42], [10.93, 5.89, 1.8], [1.49, 3.83, 3.36], [3.18, 4.23, 5.48], [7.23, 6.65, 7.56], [10.59, 8.18, 8.01], [6.07, 6.23, 0.49], [7.61, 2.49, 0.69], [10.44, 7.99, 0.18], [7.38, 1.87, 4.68], [5.74, 1.74, 2.12], [8.62, 6.88, 2.42], [2.88, 10.83, 8.23], [4.46, 0.15, 5.08], [0.46, 10.89, 9.93], [4.12, 4.07, 0.24], [2.42, 1.39, 10.23], [8.81, 3.41, 6.45], [1.3, 6.32, 7.02], [5.52, 7.23, 3.25], [5.54, 10.18, 2.83], [4.12, 2.47, 7.29], [10.5, 3.13, 8.85], [2.66, 9.76, 10.57], [9.62, 10.44, 0.42], [8.87, 9.76, 3.57], [8.14, 0.91, 6.87], [6.73, 10.98, 0.6], [7.23, 8.56, 1.48], [6.89, 4.99, 2.69], [6.16, 10.86, 7.79], [0.72, 3.45, 5.89], [2.58, 1.85, 4.67], [8.12, 1.11, 9.47], [2.94, 5.75, 2.3], [4.73, 8.77, 6.17], [3.21, 6.95, 11.02], [2.84, 10.17, 3.08], [9.93, 10.2, 5.96], [9.31, 3.67, 3.26], [0.53, 8.72, 2.68], [2.99, 7.43, 4.42], [10.68, 1.86, 0.43], [0.91, 11.0, 1.51], [7.88, 5.59, 5.21], [1.45, 3.97, 0.76], [2.25, 3.79, 8.79], [4.92, 4.73, 8.68], [7.35, 9.44, 5.66], [1.17, 8.69, 5.91], [7.72, 4.4, 8.71], [3.01, 8.03, 8.58], [8.56, 6.51, 10.33], [4.9, 9.05, 0.49], [8.25, 9.73, 8.55], [9.6, 4.32, 0.35], [4.56, 6.01, 6.3], [0.14, 5.76, 9.76], [4.44, 3.89, 3.1], [0.16, 6.33, 4.68], [2.99, 2.09, 1.8], [9.85, 5.72, 7.12], [0.55, 10.96, 4.07], [0.87, 0.58, 6.64], [5.43, 1.73, 10.38], [6.24, 3.98, 6.38], [9.99, 1.51, 5.05]], "Si": [[8.65, 2.0, 5.74], [1.24, 10.17, 2.87], [6.07, 9.73, 1.35], [10.97, 0.27, 5.47], [1.91, 3.32, 4.86], [6.33, 1.46, 0.57], [2.17, 10.99, 9.64], [7.68, 0.16, 8.31], [8.88, 9.31, 5.09], [10.95, 0.26, 0.37]], "W": [[3.15, 3.9, 1.71], [11.09, 7.52, 6.42], [6.77, 6.65, 2.05], [10.15, 6.08, 11.06], [4.62, 4.25, 6.96], [3.81, 8.29, 10.18], [8.17, 5.14, 6.92]]}}, "density": {"method": "The volume that VASP's r²SCAN+rVV10 gave after the learned potential's quench.", "known_error": "It was 4% from the measured density (root mean square) in 45 oxide glasses and dense films.", "g_per_cm3": 5.74}, "thermal_conductivity": {"method": "Calculated by the harmonic theory of Allen and Feldman, in r²SCAN+rVV10 without spin, by our plane-wave PAW DFT code. That relaxed the cell's atoms again at its volume, to 0.003 eV/Å, and found its force constants by perturbation theory, at 500 eV and Γ. They were interpolated to 4×4×4 wavevectors, with the long-ranged forces of the Born charges. A mode's diffusivity sums its couplings to the others by the heat flux, and we gave that sum's delta function a Gaussian's standard deviation of 1.1 meV, which is four spacings of the lower half of the modes. The modes have Bose–Einstein statistics, and the structure is frozen at every temperature. Anharmonicity, the long free paths of sound waves, any electrons' heat and a film's interfaces are left out.", "known_error": "It usually reads low, and it failed its check on films. For about 55 bulk oxide glasses at room temperature, it gave a median 0.8 of the measured value, and 0.65 to 1.1 for eight in ten. About a quarter of those were measured as diffusivities, which we multiplied by our own heat capacities. For 19 oxide and nitride films the median was 0.8 too, but that range was 0.5 to 1.6, and it predicted the changes between one laboratory's films no better than assuming none. In–Zn and In–Ga–Zn oxides read 0.45 to 0.75, and no oxide of Hf or Zr could be checked. Other temperatures are nearly unchecked, and the cold values can be much lower still, as Si₃N₄'s was at 100 K.", "at_300_k_w_per_m_k": 0.595, "along_x_y_and_z_at_300_k_w_per_m_k": [0.578, 0.609, 0.599], "by_temperature_w_per_m_k": {"100 K": 0.35, "150 K": 0.449, "200 K": 0.516, "250 K": 0.562, "300 K": 0.595, "400 K": 0.639, "500 K": 0.664, "600 K": 0.68}}, "dielectric_response": {"method": "Perturbation theory in r²SCAN+rVV10 by our DFT code, on a shifted 2×2×2 mesh, with the ions' part from the harmonic modes at Γ. One soft mode can dominate that part in a cell.", "known_error": "These weren't themselves checked against measurements. In 356 oxide cells both constants were a median 2% above those of a method in VASP, whose static constant erred by about 25% against measured oxides. That one was 1.6 to 1.8 times too high for five of nine films with much La or Zr, and only 0.4 to 0.6 of the four highest measured constants, those of Nb₂O₅, SrTa₂O₆, LaLuO₃ and a bismuth borate.", "electronic_dielectric_constant": 3.63, "static_dielectric_constant": 10.9, "mean_born_charges_e": {"In": 3.39, "O": -1.97, "Si": 3.5, "W": 5.44}}, "notes_on_the_results": {"remarks": ["One melt gave no relaxation. The relaxation stalled."]}, "run_times": ["r²SCAN+rVV10 relaxation, perturbation theory with a field and Allen–Feldman sums in our DFT code (103 atoms): 543 s on 16 vCPUs (AMD EPYC)."]}